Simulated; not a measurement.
{"formula": "LiN3", "space_group": "C2/m", "property": "the elastic constants, and the bulk, shear and Young's moduli", "method": {"name": "small strains, starting from the crystal as relaxed in r²SCAN", "program": "VASP 6.6.1", "run_in": "r²SCAN", "as_run": ["VASP strained the relaxed crystal, in r²SCAN."], "by_quantity": ["bulk modulus: r²SCAN, Hill's mean"], "in_general": "The cell is strained slightly along each independent direction, its atoms are relaxed, and the elastic constants are read from the stresses, in the ground state's own method and magnetic order. The moduli are Hill's means for a dense polycrystal at 0 K. They say how a perfect crystal gives at first, and nothing of when it yields or breaks. Our DFT code, VASP or ABINIT gives the forces and stresses, and our own scripts fit the constants to them. Outside our DFT code they also relax the atoms, and they correct VASP's stress for its cutoff."}, "notes": ["VASP strained the relaxed crystal, in r²SCAN."], "caution": "Some of these results are doubtful; see the notes after them.", "values": {"bulk_modulus_in_GPa": 38, "shear_modulus_in_GPa": 18, "Young's_modulus_in_GPa": 46}, "structure": {"cell": {"a": 5.549, "b": 3.298, "c": 4.853, "beta": 105.03}, "sites": [["Li", "2a", 0, 0, 0], ["N", "2d", 0, 0.5, 0.5], ["N", "4i", 0.3853, 0, 0.2606]], "relaxed_in": "r²SCAN", "starting_structure": "a calculated one from the Materials Project"}, "notes_on_the_results": {"notes": ["Elastic constants in GPa (atoms relaxed under strains of about 1%, x along a and y in the plane of a and b): C₁₁ = 68.4, C₁₂ = 20.3, C₁₃ = 14.3, C₂₂ = 59.7, C₂₃ = 19.2, C₃₃ = 150, C₄₄ = 3.7, C₅₅ = 24.3, C₆₆ = 22.5, C₁₅ = 10.6, C₂₅ = 1.8, C₃₅ = 28.1, C₄₆ = −3.3.", "A polycrystal, by Hill's mean: bulk modulus 38.2 GPa, shear modulus 17.6 GPa, Young's modulus 45.7 GPa, Poisson's ratio 0.30. The crystal is so anisotropic that the mean is only a rough guide, since Reuss's and Voigt's bounds put the shear modulus between 10.1 and 25.0 GPa."]}, "run_times": {"this_calculation": ["The learned potential PET-OMat, finite-difference Hessian to precondition DFT's relaxation, 9 runs (4 atoms): 9 to 13 s each on 4 vCPUs, summing to 1.7 min.", "VASP, r²SCAN relaxation in a fixed cell for the elastic constants, 5 runs (4 atoms, 405 k-points): from 2.1 min (2 steps) to 5.0 min (6 steps) on 4 vCPUs (AMD EPYC), summing to 17 min.", "VASP, r²SCAN relaxation in a fixed cell for the elastic constants, 4 runs (4 atoms, 405 k-points): from 2.7 min (4 steps) to 3.9 min (6 steps) on 16 vCPUs (AMD EPYC), summing to 14 min.", "Together these used 4.9 vCPU-hours."]}}